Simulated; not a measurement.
{"formula": "Sc2Mg2Zn", "space_group": "I4/mmm", "property": "electric field gradients and quadrupole couplings", "method": {"name": "r²SCAN", "program": "dft", "known_error": "In our tests on 74 crystals, none a known magnet or with a U, 83 quadrupole couplings lay typically 10% from the measured ones, but small ones can be far off, and in four salts with nearly degenerate d orbitals Fe's Mössbauer splittings were mostly 1.6 to 3 times too large."}, "notes": ["The gradients are for atoms at rest. Vzz is the tensor's principal value of largest size. A coupling is the size of eQVzz/h, for the isotope's tabulated quadrupole moment Q (Stone, IAEA, INDC(NDS)-0833, 2021).", "The gradients are those of the magnetic state, whose order, uneven filling of the orbitals or slight distortion can give a site a gradient or an asymmetry that the structure's symmetry forbids. Where it makes a site's atoms differ, the largest is given. An NQR line leaves out the hyperfine field of that order, which would split it."], "caution": "Some of these results are doubtful; see the notes after them.", "structure": {"cell": {"a": 3.342, "c": 19.051}, "sites": [["Sc", "4e", 0, 0, 0.4149], ["Mg", "4e", 0, 0, 0.1991], ["Zn", "2a", 0, 0, 0]], "relaxed_in": "r²SCAN", "starting_structure": "a guess, made by putting other elements into another crystal's structure, and relaxing or resizing it with learned potentials"}, "values": {"sites": {"Sc": {"Vzz_1e21_V_per_m2": 0.66, "asymmetry": 0.0, "Vzz_axis": "along c", "isotope": "45Sc", "quadrupole_coupling_size_MHz": 3.53, "highest_NQR_line_MHz": 0.757}, "Mg": {"Vzz_1e21_V_per_m2": -0.08, "asymmetry": 0.0, "isotope": "25Mg", "quadrupole_coupling_size_MHz": 0.397, "highest_NQR_line_MHz": 0.119}, "Zn": {"Vzz_1e21_V_per_m2": 1.13, "asymmetry": 0.0, "isotope": "67Zn", "quadrupole_coupling_size_MHz": 3.32, "highest_NQR_line_MHz": 0.997}}}, "ground_state": {"method": "r²SCAN", "program": "dft", "energy_above_hull_meV_per_atom": 9, "magnetic_order": "antiferromagnetic"}, "notes_on_the_results": {"notes": ["At Mg and Zn, a coarser mesh of k-points may change the gradient by up to a quarter, or by 0.04 × 10²¹ V/m² where it is small.", "The remaining notes are on the crystal's structure and ground state.", "DFT often gives a metal weak moments that the real one lacks, so this one's may not be real."]}, "run_times": {"this_property": ["r²SCAN single point with electric field gradients, 2 runs (10 atoms, spin-polarised): 43 s (900 k-points) and 64 s (1,734 k-points) on 16 vCPUs (AMD EPYC)."]}}